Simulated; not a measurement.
{"formula": "Co3O4", "space_group": "Fd-3m", "property": "the electronic and static permittivities, Born charges and optical vibrations at Γ", "method": {"name": "the dielectric response, starting from the crystal as relaxed in r²SCAN", "program": "our DFT code", "run_in": "r²SCAN, with HSE06's ε∞", "as_run": ["Our DFT code calculated the vibrations at Γ and the Born charges in r²SCAN, from the forces and the Berry phases with atoms moved, for the relaxed crystal, in its magnetic order and averaged over that order's domains. Perturbation theory here doesn't take that functional with spin, so the electronic permittivity is HSE06's, on the same structure. In our tests HSE06's electronic permittivity was 5% below the measured one in MnO, and 7 to 25% below PBEsol+U's in four oxides."], "by_quantity": ["birefringence: HSE06, on the structure from r²SCAN, of the electrons alone, at long wavelengths; in size", "electronic permittivity: HSE06, on the structure from r²SCAN", "refractive index: HSE06, on the structure from r²SCAN, of the electrons alone, at long wavelengths"], "in_general": "Perturbation theory gives the electronic permittivity and, except in most magnets, the Born charges. Where it can't take the ground state's functional, another stands in. Harmonic vibrations give the ions' part. Against measurements, r²SCAN's electronic permittivity was typically 5% off (HSE06's 2%), at worst 31% high or 66% low, and the top frequency 3%. Across 120 crystals, r²SCAN's static permittivity was typically 4% off below 20, and 21% above. Our DFT code gives the electrons' response and force constants. A repeat uses VASP. Our own scripts take slopes where runs give only forces or Berry phases, impose symmetry and sum rules, find the modes, and apply Gonze and Lee's formulas."}, "notes": ["Our DFT code calculated the vibrations at Γ and the Born charges in r²SCAN, from the forces and the Berry phases with atoms moved, for the relaxed crystal, in its magnetic order and averaged over that order's domains. Perturbation theory here doesn't take that functional with spin, so the electronic permittivity is HSE06's, on the same structure. In our tests HSE06's electronic permittivity was 5% below the measured one in MnO, and 7 to 25% below PBEsol+U's in four oxides."], "values": {"electronic_permittivity": "5.92 (in HSE06, on the structure from r²SCAN)", "static_permittivity": 9.4, "refractive_index": "2.434 (in HSE06, on the structure from r²SCAN)", "birefringence": "0 (in HSE06, on the structure from r²SCAN)", "lowest_optical_vibration_at_Γ_in_cm⁻¹": "198 (in r²SCAN)", "highest_vibration_at_Γ_without_the_longitudinal_shift_in_cm⁻¹": "687 (in r²SCAN)", "highest_vibration_at_Γ_with_the_longitudinal_shift_in_cm⁻¹": 711}, "structure": {"origin_choice": 2, "cell": {"a": 8.045}, "sites": [["Co", "8a", 0.125, 0.125, 0.125], ["Co", "16d", 0.5, 0.5, 0.5], ["O", "32e", 0.2633, 0.2633, 0.2633]], "relaxed_in": "r²SCAN", "starting_structure": "a measured one from the Crystallography Open Database"}, "notes_on_the_results": {"notes": ["Electronic permittivity ε∞, with the ions held: 5.92. Well below the gap and above the vibrations, the mean gives a refractive index of 2.434.", "Born charges in e, as means over directions: Co1 +2.41, Co2 +2.53 (principal values +1.98, +1.98 and +3.63), O −1.87.", "Static permittivity, with the ions free and the cell held: 9.36. Of the 3.44 that the ions add to the mean, 2.17 comes from the vibration at 566 cm⁻¹ (kinetic energy 69% O and 31% Co), 0.77 from that at 224 cm⁻¹ (89% Co and 11% O) and 0.37 from that at 653 cm⁻¹ (86% O and 14% Co). The polar vibrations' mean frequency, weighted by what each adds and taken over inverse squares, is 381 cm⁻¹.", "Optical vibrations at Γ, without the longitudinal shift, in cm⁻¹: 198 (×3), 224* (×3), 241 (×3), 366 (×2), 394* (×3), 460 (×3), 478, 491 (×2), 525 (×3), 527 (×3), 531 (×2), 566* (×3), 617 (×3), 653* (×3), 677, 687. Those marked * are infrared-active. The lowest one's kinetic energy is 92% Co, and the highest one's 100% O. With the field that a long polar wave brings, the highest frequency in any direction is 711 cm⁻¹, and that vibration's kinetic energy is 75% O and 25% Co.", "For comparison, the crystal was relaxed again and calculated wholly in PBEsol, with a U of 3.32 eV on Co. Its volume there is the same. That gives a mean electronic permittivity of 8.13 and a static one of 11.1, with the lowest vibration at 197 cm⁻¹."]}, "run_times": {"this_calculation": ["Our DFT code, r²SCAN finite-difference Γ-point phonons with their ground state (28 atoms, 108 k-points, spin-polarised): 22 min on 16 vCPUs (AMD EPYC).", "Our DFT code, r²SCAN single point with Berry-phase polarisation, 12 runs (28 atoms, 7×7×7 k-mesh, spin-polarised): 3.6 to 20 min each on 16 vCPUs, summing to 1.8 h.", "Our DFT code, HSE06 single point (28 atoms, 32 k-points, spin-polarised): 4.9 min on 16 vCPUs (AMD EPYC).", "Our DFT code, HSE06 DFPT permittivity and Born charges with their ground state (28 atoms, 32 k-points, spin-polarised): 14 min on 32 vCPUs (Intel Xeon).", "Our DFT code, PBEsol+U single point, 2 runs (28 atoms, 32 k-points, spin-polarised): 33 to 40 s each on 4 vCPUs (Intel Xeon).", "Our DFT code, PBEsol+U single point (28 atoms, 196 k-points, spin-polarised): 36 s on 16 vCPUs (Intel Xeon).", "Our DFT code, PBEsol+U search for the lowest filling of the orbitals (28 atoms, 16 k-points, spin-polarised, light settings): 2.1 min on 4 vCPUs (Intel Xeon).", "Our DFT code, PBEsol+U relaxation (28 atoms, 32 k-points, spin-polarised, 4 steps): 38 s on 16 vCPUs (Intel Xeon).", "Our DFT code, PBEsol+U single point with band energies, 3 runs (28 atoms, 196 k-points, spin-polarised): from 29 s (bands at 35 k-points) to 41 s (bands at 19 k-points) on 16 vCPUs (AMD EPYC), summing to 1.7 min.", "Our DFT code, PBEsol+U DFPT Γ-point phonons, permittivity and Born charges with their ground state (28 atoms, 64 k-points, 128-point k-mesh for the field's response in a reduced basis, spin-polarised): 32 min on 16 vCPUs (AMD EPYC).", "Together these used 53 vCPU-hours."]}}